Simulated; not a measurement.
{"formula": "Sm2Ti2O5S2", "space_group": "I4/mmm", "property": "point defect", "of": {"defect": "O on S's site"}, "method": {"name": "HSE06 supercell at one k-point, with the atoms held where r²SCAN left them after a search in PBEsol, and corrected for its size", "program": "VASP 6.6.1, with our DFT code for the band gap and the permittivities, and pydefect 0.10.1 for the correction", "known_error": "This sort of defect wasn't checked systematically, but donors' levels deeper than 0.1 eV were 0.3 eV from measured ones on average, and anion vacancies' 0.5 eV; it binds localised holes less deeply than our study in r²SCAN, by up to 2 eV in the widest gaps."}, "notes": ["Charges from +2 to −2 were calculated, in a supercell of 99 atoms whose images lie 11.4 Å apart. There, at one mean-value k-point, away from Γ, VASP relaxed 16 defect structures with PBEsol, and then, with r²SCAN, the best at each charge that the defect held. A relaxation stops, often at its first step in the second functional, once it is predicted to gain under 4 meV more in the first or 8 meV in the second, and that gain is counted. One that runs out of steps may have up to 50 meV left. The size correction (after Kumagai and Oba) uses a static permittivity of 24 to 59 by axis.", "An electron that might trap itself beside it wasn't sought. Only the nearest neighbours are listed, so longer bonds may be left out.", "The remaining notes are on the crystal's structure and ground state.", "Sm is calculated as trivalent, with its 4f electrons held in the core, so their moment and levels are left out. Its PAW file is pslibrary's, regenerated with an added f projector that was set by agreement with VASP.", "Sm's empty 4f level may really lie below the conduction band, and narrow the gap.", "The gap in r²SCAN is typically 20 to 30% too narrow, by our tests."], "structure": {"cell": {"a": 3.816, "c": 23.136}, "sites": [["Sm", "4e", 0, 0, 0.3344], ["Ti", "4e", 0, 0, 0.0776], ["O", "2a", 0, 0, 0], ["O", "8g", 0, 0.5, 0.0972], ["S", "4e", 0, 0, 0.2038]], "relaxed_in": "r²SCAN", "starting_structure": "a measured one from the Crystallography Open Database"}, "values": {"host_band_gap_eV": 1.98, "stable_charges": [0], "transition_levels": []}, "ground_state": {"method": "r²SCAN", "program": "our DFT code", "energy_above_hull_meV_per_atom": 0, "magnetic_order_without_4f_moments": "none"}, "notes_on_the_results": {"notes": ["VASP then ran HSE06 on two of the defect's structures and on the perfect cell, with the atoms held. Those are the states that were stable in r²SCAN or might become so, and the hybrid hasn't tested any other charge. The valence-band top is the perfect cell's highest level, moved by r²SCAN's step from its k-point to the true top, and the gap of 2.0 eV is HSE06's by our DFT code. The 4f electrons of Sm are held in the core, so any band edge, level or trapping that they would bring is left out.", "The defect is neutral at every Fermi level, with no level found in the gap. No positive state was found to be stable in the gap (though the crossing (+1/0) lies only 0.05 eV inside the valence band). No negative state was found to be stable in the gap.", "Counting from the valence-band top, the study from r²SCAN's energies, in the same gap, has (+1/0) at 0.02 eV. That study's energy at a charge of +1 isn't plain r²SCAN's, whose self-interaction tends to spread a carrier. The trapped hole's energy is taken from its orbital, as calculated in the same structure without that carrier.", "At a charge of 0, it has 1 Ti at 2.08 Å, 4 Sm at 2.62 Å and 4 O at 2.64 Å, where S had 5 Sm at 2.84 to 3.02 Å, 1 Ti at 2.92 Å, 4 O at 3.12 Å and 4 S at 3.44 Å (of which 1 Sm is now 3.85 Å away and 4 S are now 3.84 Å away), and lies 0.7 Å off the site."]}, "run_times": {"this_property": ["Our DFT code, r²SCAN single point (11 atoms, 49 k-points): 6 s on 4 vCPUs (AMD EPYC).", "Our DFT code, HSE06 single point with band energies (11 atoms, 147 k-points, bands at 1 k-point): 1.9 min on 16 vCPUs (AMD EPYC).", "Our DFT code, r²SCAN single point with band energies (11 atoms, 144 k-points, bands at 4 k-points): 11 s on 4 vCPUs (AMD EPYC).", "Our DFT code, r²SCAN DFPT Γ-point phonons, permittivity and Born charges with their ground state (11 atoms, 128 k-points, 512-point k-mesh for the field's response in a reduced basis, 1,536-point k-mesh for the sum of the electric susceptibility): 7.8 min on 16 vCPUs (AMD EPYC).", "pydefect, finite-size charge corrections, 21 runs: 2 to 6 s each on 4 vCPUs, summing to 52 s.", "Its runs, timed or not, include those on the perfect crystal, and the semilocal search for the defect's structures."]}}